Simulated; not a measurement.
{"formula": "CaCoTeO6", "space_group": "Cc", "property": "magnetic ground state among collinear orders", "method": {"name": "r²SCAN+U (U = 2.3 eV on Co)", "program": "dft", "known_error": "On oxides and halides with a U in our tests, it told rightly whether a magnet has a net moment or is an antiferromagnet in 158 of 184, missed measured ordered moments by 0.3 μB on average, and gave an order to 10 of 11 that really have none. Its competing phases and elements may have used any of our builds. Put on one zero, their energies agreed within 0.13 meV per atom in nine of ten, but about one magnetic run in fifty ended in another state."}, "notes": ["The moments are spins alone, and a site's is that within a sphere whose radius is about 0.4 of its atom's shortest bond.", "A label such as O2 counts that element's sites, in the structure's order.", "The values with spin–orbit coupling rest on a further run, with no atom moved and the spins started along c. All the others leave it out.", "The crystal's structure is within 0.1 Å of space group P-31c.", "In our tests on oxides, the gap in r²SCAN with a U missed measured ones by 0.5 eV on average, and was about as often too wide as too narrow.", "With a U, an order of the d orbitals can distort a crystal far more than it really does."], "caution": "Some of these results are doubtful; see the notes after them.", "values": {"magnetic_order": "ferromagnetic", "kind_of_order_is_decided_in_this_method": false, "net_moment_μB_per_formula_unit": 1.0, "magnetisation_T": 0.11, "site_moments_μB": {"Co": 0.91, "O2": -0.05, "O4": 0.05, "O6": -0.05, "O1": 0.05}, "with_spin_orbit": {"sizes_of_spin_moments_μB": {"Co": 0.91}, "net_spin_moment_μB_per_formula_unit": 1.0}, "without_it_on_the_same_k_points": {"sizes_of_spin_moments_μB": {"Co": 0.91}, "net_spin_moment_μB_per_formula_unit": 1.0}, "list_of_orders": [{"order": "spins opposed in none of the Co–Co pairs at 4.98 Å, all at 5.83 Å and all at 5.86 Å", "energy_meV_per_magnetic_atom": 0.0}, {"order": "spins opposed in none of the Co–Co pairs at 4.98 Å, half at 5.83 Å and half at 5.86 Å", "energy_meV_per_magnetic_atom": 0.0}, {"order": "parallel spins", "energy_meV_per_magnetic_atom": 0}, {"order": "spins opposed in all of the Co–Co pairs at 4.98 Å, 3/4 at 5.83 Å and none at 5.86 Å", "energy_meV_per_magnetic_atom": 0.9}]}, "structure": {"cell": {"a": 4.982, "b": 8.687, "c": 10.159, "beta": 90.33}, "sites": [["Ca", "4a", 0, 0.0019, 0], ["Co", "4a", 0.0031, 0.3351, 0.75], ["Te", "4a", 0.4964, 0.1656, 0.75], ["O", "4a", 0.1223, 0.4924, 0.6456], ["O", "4a", 0.1791, 0.1863, 0.6444], ["O", "4a", 0.187, 0.1859, 0.1463], ["O", "4a", 0.3012, 0.3158, 0.8546], ["O", "4a", 0.3172, 0.3121, 0.3536], ["O", "4a", 0.3703, 0.0018, 0.3558]], "relaxed_in": "r²SCAN+U (U = 2.3 eV on Co)", "starting_structure": "a calculated one from the Alexandria database"}, "ground_state": {"method": "r²SCAN+U", "program": "dft", "energy_above_hull_meV_per_atom": 7}, "notes_on_the_results": {"notes": ["By their coarse meshes of k-points, the list's energies can be several meV off.", "The lowest orders that were compared lie within 1 meV per magnetic atom of each other, so in this method the crystal would order only below about 10 K, if at all, unless other pairs of spins couple more strongly.", "The crystal's relaxation began in space group P-31c with 18 atoms in the primitive cell, and didn't keep that symmetry.", "The magnetic order is undecided, since the lowest states are too close to rank with confidence. One of them has opposed spins and no net moment, and the values are for another.", "This is the lowest state found from 18 collinear starts. The list's distances and energies, per Co, are from rougher runs with fewer k-points, on the structure relaxed from parallel spins. With the full k-points, and relaxed only where that promised a gain, the best other state lies within 0.1 meV per Co of it. The gap depends on the order: in r²SCAN+U and on the same k-points, another state, with opposed spins and no net moment, has a gap that is 0.07 eV wider. The list leaves out further states, from +0.9 up.", "The electrons with a U may settle in several states, and this is the lowest that a search found in this cell. The orbitals with a U have less symmetry than the starting structure, and the atoms were free to follow. A run that starts from free atoms' orbitals, with high parallel spins, ends instead in a metal with moments of 2.5 μB. That lies 107 meV per atom above the lowest state that a search of the orbitals finds, with both on a starting guess that a learned potential had relaxed and DFT hadn't."]}}